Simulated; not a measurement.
{"formula": "MnIF", "space_group": "P2_1/c", "property": "magnetic ground state among collinear orders", "method": {"name": "r²SCAN+U+rVV10 (U = 1.7 eV on Mn)", "program": "dft", "known_error": "On oxides and halides with a U in our tests, it told rightly whether a magnet has a net moment or is an antiferromagnet in 158 of 184, missed measured ordered moments by 0.3 μB on average, and gave an order to 10 of 11 that really have none. Its competing phases and elements may have used any of our builds. Put on one zero, their energies agreed within 0.13 meV per atom in nine of ten, but about one magnetic run in fifty ended in another state."}, "notes": ["The moments are spins alone, and a site's is that within a sphere whose radius is about 0.4 of its atom's shortest bond.", "The values with spin–orbit coupling rest on a further run, with no atom moved and the spins started along c. All the others leave it out.", "In our tests on five chlorides and bromides, the gap in r²SCAN with a U was up to 1.5 eV too narrow. We have tested no fluoride, whose gap may be several eV too narrow.", "With spin–orbit coupling a gap in r²SCAN+U+rVV10 is usually too narrow, so it needn't be nearer the real one than the gap without."], "caution": "Some of these results are doubtful; see the notes after them.", "structure": {"cell": {"a": 6.755, "b": 7.125, "c": 6.333, "beta": 110.11}, "sites": [["Mn", "4e", 0.02, 0.1347, 0.228], ["I", "4e", 0.3095, 0.0752, 0.6817], ["F", "4e", 0.097, 0.6366, 0.6301]], "relaxed_in": "r²SCAN+U+rVV10 (U = 1.7 eV on Mn)", "starting_structure": "a calculated one from the Alexandria database"}, "values": {"magnetic_order": "antiferromagnetic", "kind_of_order_is_decided_in_this_method": true, "net_moment_μB_per_formula_unit": 0.0, "site_moments_μB": {"Mn": [4.22, -4.22], "I": [0.05, -0.05], "F": [0.08, -0.08]}, "with_spin_orbit": {"sizes_of_spin_moments_μB": {"Mn": 4.22}}, "without_it_on_the_same_k_points": {"sizes_of_spin_moments_μB": {"Mn": 4.22}}, "list_of_orders": [{"order": "the ground state's order (spins opposed in none of the Mn–Mn pairs at 3.40 Å, none at 3.57 Å, none at 5.91 Å and all at 6.50 Å)", "energy_meV_per_magnetic_atom": -1.1}, {"order": "parallel spins", "energy_meV_per_magnetic_atom": 0}, {"order": "spins opposed in all of the Mn–Mn pairs at 3.40 Å, none at 3.57 Å, all at 5.91 Å and none at 6.50 Å", "energy_meV_per_magnetic_atom": 1.2}, {"order": "spins opposed in all of the Mn–Mn pairs at 3.40 Å, none at 3.57 Å, all at 5.91 Å and all at 6.50 Å", "energy_meV_per_magnetic_atom": 1.3}]}, "ground_state": {"method": "r²SCAN+U+rVV10", "program": "dft", "energy_above_hull_meV_per_atom": 53}, "notes_on_the_results": {"notes": ["By their coarse meshes of k-points, the list's energies can be several meV off.", "Spins are parallel out to 6.33 Å, and opposed in all of the Mn–Mn pairs at 6.50 Å and in all at 6.61 Å. The spins form alternating (100) layers, 6.3 Å apart.", "This is the lowest state found from 19 collinear starts. The list's distances and energies, per Mn, are from rougher runs with fewer k-points, on the structure relaxed from parallel spins. With the full k-points, and relaxed only where that promised a gain, this state lies 0.9 meV per Mn below parallel spins. Relaxing this order promised next to no gain, so its structure is the one to which the parallel start relaxed. The list leaves out further states, from +1.3 up.", "The ground state's band edges weren't searched for again with spin–orbit coupling, so its gap with that may be too wide."]}}